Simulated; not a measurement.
{"formula": "SnAsTe3", "space_group": "R3m", "property": "Bader charges", "method": {"name": "r²SCAN+rVV10, with Bader's analysis of the density", "program": "our DFT code", "known_error": "In our tests on over 100 crystals, our DFT code's and VASP's mean charges of an element differed by 0.01 e in the median, and by about 0.3 e at most, in perchlorates, where our DFT code's match a calculation with all the electrons."}, "notes": ["Sites are numbered by element in the order of the structure's list, and are given only where an element's atoms differ by 0.05 e or more.", "A Bader charge is not an oxidation state: in a salt it's usually smaller, and in an alloy it also counts how the atoms share the space.", "Our own script averages the atoms' charges, and gives any maximum of the density on a bond between two like atoms of a non-metal or metalloid to those atoms.", "Electrons between the atoms, as in an electride, count as an atom's unless the density has a maximum there.", "The values leave out spin–orbit coupling."], "values": {"mean_charges_e": {"Sn": 0.72, "As": 0.19, "Te": -0.3}, "charges_of_unlike_sites_e": {"Te1": -0.45, "Te2": -0.38, "Te3": -0.08}, "mean_basin_volumes_Å3": {"Sn": 22.7, "As": 21.1, "Te": 35.1}}, "structure": {"cell": {"a": 4.131, "c": 30.296}, "sites": [["Sn", "3a", 0, 0, 0], ["As", "3a", 0, 0, 0.2061], ["Te", "3a", 0, 0, 0.3897], ["Te", "3a", 0, 0, 0.5995], ["Te", "3a", 0, 0, 0.8213]], "relaxed_in": "r²SCAN+rVV10", "starting_structure": "a calculated one, made by putting other elements into a structure from the Materials Project or the Crystallography Open Database and relaxing it with the learned potential PET-OMat"}, "ground_state": {"method": "r²SCAN+rVV10", "program": "our DFT code", "energy_above_hull_meV_per_atom": 26, "magnetic_order": "none"}, "run_times": {"this_property": ["Our DFT code, r²SCAN+rVV10 single point with Bader charges (5 atoms, 722 k-points): 33 s on 4 vCPUs (AMD EPYC)."]}}